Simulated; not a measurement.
{"formula": "MgMoPd6", "space_group": "P4/mmm", "property": "plasma frequency and Fermi velocity", "method": {"name": "r²SCAN", "program": "The DFT code and BoltzTraP2 26.3.1", "known_error": "In our tests on 28 metals, its plasma frequencies missed the measured ones by 13% in the median and were mostly too high, most of all in the magnets Fe and FeSn, at 1.7 and 2.6 times the measured."}, "notes": ["BoltzTraP2 interpolated the bands from 98 irreducible k-points. The sums over the Fermi surface are at 300 K, without spin–orbit coupling. The plasma frequency is Drude's, unscreened. All electrons are taken to have one mean free path λ, which isn't calculated. Correlations that make electrons heavier are left out.", "These are the figures of the magnetic order that is given, and can change much with that order."], "caution": "The crystal's structure or ground state is in some doubt; see the notes after the results.", "values": {"plasma_frequency_eV": 2.94, "rms_fermi_velocity_1e5_m_per_s": 3.92, "resistivity_times_mean_free_path_1e-16_ohm_m2": 24.0, "lowest_plasma_frequency_eV": 1.01, "highest_plasma_frequency_eV": 3.53, "resistivity_times_mean_free_path_along_best_axis_1e-16_ohm_m2": 16.6, "resistivity_times_mean_free_path_along_worst_axis_1e-16_ohm_m2": 214}, "structure": {"cell": {"a": 3.909, "c": 7.854}, "sites": [["Mg", "1a", 0, 0, 0], ["Mo", "1b", 0, 0, 0.5], ["Pd", "1c", 0.5, 0.5, 0], ["Pd", "1d", 0.5, 0.5, 0.5], ["Pd", "4i", 0, 0.5, 0.2587]], "relaxed_in": "r²SCAN", "starting_structure": "a calculated one from the Alexandria database"}, "ground_state": {"method": "r²SCAN", "program": "dft", "energy_above_hull_meV_per_atom": 5, "magnetic_order": "antiferromagnetic", "kind_of_order_is_decided_in_this_method": false}, "notes_on_the_results": {"notes": ["The plasma frequency is 3.53 eV in the ab plane and 1.01 along c, with a root mean square of 2.94. On their own k-mesh, these sums have 0.32 states per eV and atom at the Fermi level.", "The resistivity times λ is 16.6 × 10⁻¹⁶ Ω m² in the ab plane and 214 along c, with a harmonic mean of 24.0.", "The remaining notes are on the crystal's structure and ground state.", "The crystal lies 5 meV per atom above another structure of this formula, one built by analogy with a form of MgPd₆Sb, in space group P4/mmm too but with its atoms arranged differently.", "The magnetic order is undecided, since the lowest states are too close to rank with confidence. DFT often gives a metal weak moments that the real one lacks, so this one's may not be real."]}, "run_times": {"this_property": ["r²SCAN single point with band energies, 4 runs (16 atoms, 392 k-points, spin-polarised): from 29 s (bands at 44 k-points) to 58 s (bands at 98 k-points) on 16 vCPUs (AMD EPYC), summing to 3.0 min.", "BoltzTraP2, band interpolation and Boltzmann transport, 2 runs (16 atoms, 26 bands): 6 s (44 irreducible k-points) and 6 s (98 irreducible k-points) on 4 vCPUs (Intel Xeon).", "Together these used 49 vCPU-minutes."]}}